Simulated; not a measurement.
{"formula": "LaMn2Rh3", "space_group": "P6/mmm", "property": "optical response and colour of a metal", "method": {"name": "r²SCAN", "program": "dft", "known_error": "In our tests on 21 metals, its reflectance near 633 nm missed the measured one by 4 percentage points in the median, but by 19 to 28 in copper, TiN and AuAl₂, and in an earlier test by 38 in VN."}, "notes": ["The spectrum is that of independent particles, without local fields or spin–orbit coupling. The free electrons' damping isn't calculated, but taken as 0.1 eV. The transitions between bands are smeared by 0.1 eV, and their lifetimes, which would smooth peaks and dips, are left out.", "A reflectance is a flat surface's at normal incidence, and the colour is that of its mirror reflection in daylight. They and ε are means over polarisations. The film is free-standing and has that mean ε, and the sunlight is AM1.5G. The sphere is far smaller than the wavelength, and a value for a range is a mean over photon energy.", "The lowest plasmon is taken as the first energy at which ε₁ rises through zero with an ε₂ under 2, or under 5 if that zero is sharp. The strongest peak of energy loss can lie far higher. Over 8 eV ε₁ often grazes zero, so the plasmon can be many eV wide, and another zero could have counted. Its energy hasn't been tested against measurement.", "The remaining notes are on the crystal's structure and ground state.", "r²SCAN can give a metal moments that are too large, or that the real one lacks, and can choose the wrong order.", "r²SCAN's large moments on Mn made several metals' volumes over 5% too large in our tests."], "caution": "Some of these results are doubtful; see the notes after them.", "structure": {"cell": {"a": 5.504, "c": 4.021}, "sites": [["La", "1a", 0, 0, 0], ["Mn", "2c", "1/3", "2/3", 0], ["Rh", "3g", 0.5, 0, 0.5]], "relaxed_in": "r²SCAN", "starting_structure": "a calculated one from the Alexandria database"}, "values": {"unscreened_plasma_energy_of_free_electrons_eV": 3.32, "least_unscreened_plasma_energy_over_polarisations_eV": 2.92, "polarisation_of_plasmon_and_onset": "along c", "lowest_plasmon_eV": 9.55, "interband_onset_eV": null, "reflectance_percent": {"450 nm": 54, "550 nm": 56, "633 nm": 61, "650 nm": 61}, "permittivity_at_633_nm": {"ε1": -5.9, "ε2": 22}, "interband_ε2": {"0.5 eV": 88, "0.75 eV": 55, "1 eV": 50, "1.25 eV": 39, "1.5 eV": 30, "2 eV": 21, "3 eV": 15, "5 eV": 7.4}, "plasmonic_quality_−ε1/ε2_at_633_nm": 0.27, "colour_CIELAB": {"L*": 80, "a*": 2, "b*": 3, "C*": 4}, "sunlight_absorbed_by_an_opaque_piece_percent": 37, "daylight_through_a_10_nm_film_percent": 23, "width_of_hyperbolic_range_eV": 0.0, "absorption_of_a_small_sphere_in_water_um2_per_um3": {"400 to 700 nm": 15, "700 to 1350 nm": 4.2}, "mean_interband_ε2_from_800_to_2500_nm": 49}, "ground_state": {"method": "r²SCAN", "program": "dft", "energy_above_hull_meV_per_atom": 78, "magnetic_order": "antiferromagnetic"}, "notes_on_the_results": {"notes": ["The free electrons' plasma energy is 3.32 eV (2.9 across c and 4.0 along c). The plasmon is given for light polarised along c, where the crystal conducts best. With the transitions between bands, the lowest plasmon lies at 9.55 eV, where that polarisation's ε₁ rises through zero and ε₂, with the free electrons' part, is 1.0.", "For light polarised along c, the ε₂ of the transitions between bands is already over 1 at 0.3 eV, the lowest energy that is looked at, so no onset is given. A clear window, in which it stays under 1 just above the plasmon, is looked for only where the plasmon lies under 5 eV.", "At 633 nm, depending on the polarisation, the reflectance runs from 59 to 62%, a contrast of 3 points.", "The absorption of a small sphere of it in water has no strong, clear peak between 0.5 and 5 eV, but rises to 71 μm² per μm³ by 5 eV. The sphere's plasmon needs ε₁ near −3.5 and a small ε₂.", "These are the figures of the magnetic order that is given, and can change much with that order. The plasma energy and colour can be far off if the moments are false. Its magnetic order, with its orbitals, has less symmetry than the structure, and so adds to any difference between polarisations. Domains, or warmth, would average that part out. r²SCAN misplaces the f levels of La, so the transitions from or to them are unreliable.", "The remaining notes are on the crystal's structure and ground state.", "In its magnetic order, a distortion shifts atoms by up to 0.02 Å, which is averaged out in the structure that is given."]}, "run_times": {"this_property": ["r²SCAN single point with independent-particle optics (12 atoms, 700 k-points, 232 bands, k·p interpolation between the k-points, spin-polarised): 7.4 min on 16 vCPUs (Intel Xeon)."]}}